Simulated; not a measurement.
{"formula": "Sr2GeTe2S2", "space_group": "P2_1/m", "property": "relaxed structure and formation energy", "method": {"name": "r²SCAN+rVV10", "program": "dft", "known_error": "On compounds with a large volume per atom in our tests, it missed measured formation enthalpies by 0.06 eV per atom and volumes by 1.7% on average. Its competing phases and elements may have used any of our builds. Put on one zero, their energies agreed within 0.13 meV per atom in nine of ten, but about one magnetic run in fifty ended in another state."}, "notes": ["The values with spin–orbit coupling rest on a further run, with no atom moved. All the others leave it out.", "The hull is built from a list of measured and predicted phases of these elements, in the same method. Most of those were relaxed by a learned potential and then loosely by DFT, which in a few left the potential's cell as it was.", "A label such as Sr1 counts that element's sites, in the structure's order.", "Our list of phases has no other structure of this formula, so none was compared.", "Without spin–orbit coupling, a narrow gap in r²SCAN+rVV10 of a compound of Sb, Te, Hg or Tl can be too wide as well as too narrow."], "caution": "Some of these results are doubtful; see the notes after them.", "structure": {"cell": {"a": 7.213, "b": 6.843, "c": 8.517, "beta": 106.97}, "sites": [["Sr", "2e", 0.2187, 0.25, 0.0581], ["Sr", "2e", 0.19, 0.25, 0.5451], ["Ge", "2e", 0.7713, 0.25, 0.1885], ["Te", "2e", 0.6071, 0.25, 0.417], ["Te", "2e", 0.5932, 0.25, 0.882], ["S", "4f", 0.0176, 0.5025, 0.7599]], "relaxed_in": "r²SCAN+rVV10", "before_relaxation": {"source": "a guess, made by putting other elements into a known structure and scaling its cell", "space_group": "P2_1/m", "cell": {"a": 7.141, "b": 6.811, "c": 8.865, "beta": 108.07}, "sites": [["Sr", "2e", 0.2091, 0.25, 0.0506], ["Sr", "2e", 0.2103, 0.25, 0.5524], ["Ge", "2e", 0.7843, 0.25, 0.1982], ["Te", "2e", 0.6066, 0.25, 0.3992], ["Te", "2e", 0.618, 0.25, 0.9073], ["S", "4f", 0.0152, 0.5047, 0.7495]]}}, "values": {"formation_energy_eV_per_atom": -1.425, "energy_above_hull_meV_per_atom": 17, "cohesive_energy_eV_per_atom": 4.16, "band_gap_eV": 0.66, "gap_is_direct": false, "least_direct_gap_eV": 0.96, "density_g_per_cm3": 4.69, "volume_Å3_per_atom": 28.72, "magnetic_order": "none", "formation_energy_with_spin_orbit_eV_per_atom": -1.422, "band_gap_with_spin_orbit_eV": 0.59, "least_direct_gap_with_spin_orbit_eV": 0.9, "dimensions_of_bonding": 3, "is_polar": false, "nearest_neighbours_Å": {"Ge–S": 2.23, "Ge–Te": 2.55, "Sr–S": 3.03}, "neighbours": {"Sr1": "4 S (2 at 3.06 and 2 at 3.12 Å) and 4 Te (1 at 3.45, 1 at 3.49 and 2 at 3.66 Å) [1 more Te at 4.32 Å]", "Sr2": "4 S (2 at 3.03 and 2 at 3.10 Å), 4 Te (1 at 3.44, 1 at 3.49 and 2 at 3.70 Å) and 1 Ge at 3.60 Å [1 more Te at 4.02 Å]", "Ge": "2 S at 2.23 Å (99° apart) and 2 Te at 2.55 and 2.56 Å [GeS₂Te₂ tetrahedron, angles 99 to 125°]", "Te1": "1 Ge at 2.56 Å and 4 Sr (2 at 3.49 and 2 at 3.70 Å)", "Te2": "1 Ge at 2.55 Å and 4 Sr (1 at 3.44, 1 at 3.45 and 2 at 3.66 Å)", "S": "1 Ge at 2.23 Å and 4 Sr at 3.03 to 3.12 Å"}, "lowest_mixture_of_other_formulas": [{"formula": "SrS", "space_group": "Fm-3m", "share_of_atoms": 0.571, "formation_energy_eV_per_atom": -2.489, "structure_is_from": "the Materials Project"}, {"formula": "GeTe", "space_group": "R-3m", "share_of_atoms": 0.286, "formation_energy_eV_per_atom": -0.069, "structure_is_from": "Alexandria"}, {"formula": "Te", "share_of_atoms": 0.143}], "energy_above_that_mixture_meV_per_atom": 17}, "notes_on_the_results": {"notes": ["DFT reaches this structure both by itself and after a learned potential has taken the relaxation's first steps. No distortion of lower symmetry was looked for, except any that an order of spins or orbitals brings, so the crystal may be unstable against one.", "With a gap as narrow as this crystal's, r²SCAN+rVV10 can put the wrong valley lowest, as it does in Ge.", "Through its 4 Te and 4 S, Sr1 shares faces with 2 Sr, edges with 6 Sr and 4 Ge, and corners with 6 Sr. Through its 4 Te and 4 S, Sr2 shares faces with 2 Sr, edges with 6 Sr and 3 Ge, and corners with 6 Sr and 2 Ge. Through its 2 Te and 2 S, Ge shares edges with 7 Sr, and corners with 2 Sr.", "The formation energy is relative to fcc Sr (ferromagnetic in r²SCAN+rVV10, unlike the real metal; the moments lower that metal by about 8 meV per Sr atom), diamond Ge, trigonal Te and orthorhombic S₈.", "No moments survive from a start with parallel spins.", "The band gap is indirect, from Γ to the zone-boundary point k = (0.5, 0, 0). The least direct gap lies at a point near k = (0.14, 0, 0). Here k is in the reciprocal axes of the conventional cell."]}, "run_times": {"relaxation_and_ground_state": ["The learned potential PET-MAD, first guess at the structure, which DFT may not use (14 atoms): 15 s on 4 vCPUs (AMD EPYC).", "r²SCAN+rVV10 single point, 3 runs (14 atoms): from 14 s (30 k-points) to 26 s (24 k-points, spin-polarised) on 4 vCPUs (AMD EPYC), summing to 62 s.", "r²SCAN+rVV10 single point (14 atoms, 96 k-points): 15 s on 16 vCPUs (AMD EPYC).", "r²SCAN+rVV10 relaxation, 2 runs (14 atoms): 11 s (18 k-points, 6 steps) and 17 s (48 k-points, 5 steps) on 16 vCPUs (AMD EPYC).", "r²SCAN+rVV10 single point with band energies, 2 runs (14 atoms, 60 k-points): 11 s (bands at 35 k-points) and 23 s (bands at 130 k-points) on 16 vCPUs (AMD EPYC).", "r²SCAN+rVV10+SOC single point with band energies (14 atoms, 30 k-points, bands at 15 k-points): 22 s on 16 vCPUs (AMD EPYC).", "Together these used 32 vCPU-minutes."]}}